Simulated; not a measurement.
{"material": "amorphous Hf₅₀Si₂₃Lu₁₄Al₁₃ oxide", "family": "amorphous high-κ oxides", "design": {"base": "Hf", "second": "Lu", "second_percent": 14, "third": "Si", "third_percent": 23, "fourth": "Al", "fourth_percent": 13, "nitrogen": 0}, "nominal_atomic_percent": {"Al": 4.54, "Hf": 17.45, "Lu": 4.89, "O": 65.1, "Si": 8.03}, "method": "One cell of this glass, which learned potentials quenched from the melt and DFT then relaxed. One cell's values scatter about the glass's. Springs kept the hot anions from pairing. So fast a quench leaves more disorder than a real glass has, and the composition may really crystallise or unmix. VASP then calculated the cells in r²SCAN+rVV10 at one k-point, without spin. A cell counts as relaxed if no force is over 0.15 eV/Å. A learned potential proposes how the ions follow a strain or a field, and directions in which it slides are pinned. That can leave one cell's modulus a fifth too high. The moduli are Voigt's averages, an upper bound. Neighbours are counted within 1.32 times the cation's usual distance to its three nearest anions, and their means are over the cations. The mean bond length averages each kind of bond's median. The formation energy is from the elements' crystals and molecules, whose runs had their own cutoff and k-meshes, with no correction. The electrons' responses are plain r²SCAN's. The spectrum is of independent electrons on a finer mesh, with the empty bands raised by HSE06's shift. Tauc's line is fitted where α is 30,000 to 200,000 per cm, and no gap is given where it ends well below the cells' lowest transitions. The index is at 633 nm, from ε∞ in a finite field, with that spectrum's dispersion.", "check_against_measurements": {"summary": "Against measurements on dense films and bulk glasses of oxides and oxynitrides, this method's mean error, and its root-mean-square error in a change, were: density 1% low and 5% (45 cases); Young's modulus 18% low and 21% (29 cases); index 1% high and 3% (34 cases); dielectric constant κ 3% low and 37% (76 cases); Tauc gap 13% low and 23% (31 cases, and 1 with no value). Over amorphous materials of all sorts, they were 1% high and 2% for 50 bond lengths, and 1% high and 13% for 53 coordination numbers. No formation energy or thermal conductivity was compared.", "properties": {"density": {"bar": "met", "least_change_taken_as_resolved": "12%"}, "Young's modulus": {"bar": "missed, with an error in a change of 21% (23% among films), against a bar of 11% and 64% for predicting no change", "least_change_taken_as_resolved": "26%"}, "refractive index": {"bar": "missed, with an error in a change of 4.1% among films, against a bar of 3.5% and 19% for predicting no change", "least_change_taken_as_resolved": "7%"}, "dielectric constant κ": {"bar": "missed, with an error in a change of 37% (45% among films), against a bar of 15% and 90% for predicting no change", "least_change_taken_as_resolved": "57%"}, "Tauc gap": {"bar": "missed, with an error in a change of 23%, against a bar of 9% and 39% for predicting no change", "least_change_taken_as_resolved": "26%"}, "mean bond length": {"bar": "missed, with an error in a change of 2.7% among films, against a bar of 2% and 22% for predicting no change", "least_change_taken_as_resolved": "4%"}, "mean coordination number": {"bar": "missed, with an error in a change of 13% (15% among films), against a bar of 10% and 69% for predicting no change", "least_change_taken_as_resolved": "17%"}}}, "atoms_in_the_cell": {"Al": 4, "Hf": 18, "Lu": 4, "O": 64, "Si": 8}, "density_g_per_cm3": 6.769, "youngs_modulus_gpa": 108.581, "mean_coordination": 5.324, "mean_bond_length_angstrom": 1.993, "formation_energy_ev_per_atom": -3.454, "static_dielectric_constant": 11.329, "refractive_index": 1.856, "tauc_gap_ev": 5.831, "bulk_modulus_gpa": 83.645, "shear_modulus_gpa": 42.294, "electronic_dielectric_constant": 3.365, "hse06_gap_between_levels_at_gamma_ev": 5.47, "failures": [], "structure_from_the_learned_potential": {"cubic_cell_side_angstrom": 10.943, "positions_angstrom": {"Al": [[6.64, 7.98, 0.738], [3.808, 6.14, 0.776], [9.18, 5.962, 10.584], [3.191, 2.181, 7.634]], "Hf": [[10.758, 3.937, 8.641], [9.124, 0.816, 7.243], [7.182, 10.877, 10.574], [4.338, 5.199, 9.039], [4.601, 1.213, 4.796], [1.06, 1.475, 5.439], [6.947, 2.489, 2.748], [2.312, 7.125, 3.547], [10.417, 0.432, 1.944], [3.956, 9.346, 1.422], [7.804, 8.178, 5.766], [3.321, 3.951, 3.502], [1.492, 2.458, 0.673], [10.759, 6.481, 5.203], [0.175, 7.474, 8.312], [7.142, 10.201, 2.855], [8.632, 3.426, 5.395], [10.403, 4.134, 2.596]], "Lu": [[9.689, 7.481, 2.201], [6.141, 2.226, 8.181], [1.609, 10.372, 8.161], [10.429, 9.687, 4.873]], "O": [[6.926, 6.396, 5.217], [0.382, 6.273, 3.129], [7.736, 0.599, 8.767], [6.828, 8.475, 7.428], [7.699, 8.327, 2.104], [2.415, 8.304, 2.009], [4.87, 2.709, 3.12], [3.953, 7.902, 4.426], [4.444, 10.342, 5.673], [6.871, 3.889, 4.476], [4.579, 5.036, 4.622], [3.449, 1.982, 0.548], [4.868, 7.589, 0.966], [6.404, 9.025, 4.477], [10.217, 2.06, 8.393], [10.423, 2.414, 1.431], [0.509, 0.407, 3.802], [2.422, 0.814, 6.687], [9.96, 4.744, 4.557], [1.482, 3.604, 2.406], [8.921, 4.614, 7.129], [4.746, 2.032, 6.574], [6.032, 9.801, 1.064], [1.986, 5.196, 4.952], [6.263, 5.656, 2.675], [9.832, 7.598, 6.773], [0.102, 10.827, 6.64], [4.169, 3.204, 8.739], [9.344, 7.744, 4.342], [9.659, 5.42, 1.303], [1.824, 3.325, 6.977], [8.869, 2.808, 3.386], [1.045, 8.068, 4.864], [3.18, 5.657, 2.338], [10.794, 9.226, 1.434], [5.416, 6.893, 9.035], [2.753, 2.217, 4.484], [5.08, 4.963, 0.342], [2.967, 5.935, 10.236], [7.693, 2.102, 6.63], [10.942, 9.281, 9.456], [9.444, 7.748, 10.889], [10.699, 5.934, 9.525], [1.067, 3.461, 10.005], [7.183, 3.68, 1.178], [1.071, 0.54, 0.796], [4.509, 10.21, 3.189], [9.186, 10.538, 0.104], [8.851, 4.349, 9.65], [10.144, 2.149, 5.752], [9.072, 10.39, 3.214], [0.662, 5.599, 7.086], [3.538, 10.324, 10.76], [5.469, 0.999, 9.981], [7.387, 0.91, 1.491], [8.632, 10.065, 6.011], [3.356, 5.493, 7.329], [8.007, 6.554, 8.77], [7.028, 8.745, 10.035], [6.499, 0.894, 4.05], [2.888, 1.036, 9.041], [7.342, 6.275, 0.372], [6.478, 4.351, 8.37], [1.783, 8.35, 7.786]], "Si": [[3.861, 0.929, 10.351], [10.144, 9.213, 10.876], [4.763, 9.253, 4.559], [2.102, 4.92, 6.568], [7.959, 4.94, 8.398], [6.484, 5.104, 1.14], [6.121, 5.351, 4.298], [6.756, 7.683, 8.795]]}}, "structure_relaxed_by_dft": {"cubic_cell_side_angstrom": 10.893, "positions_angstrom": {"Al": [[6.589, 7.953, 0.758], [3.743, 6.163, 0.759], [9.099, 5.934, 10.536], [3.197, 2.171, 7.592]], "Hf": [[10.683, 3.919, 8.582], [9.078, 0.802, 7.21], [7.151, 10.826, 10.542], [4.294, 5.199, 9.001], [4.572, 1.155, 4.779], [1.068, 1.48, 5.425], [6.931, 2.461, 2.735], [2.322, 7.036, 3.532], [10.344, 0.47, 1.91], [3.923, 9.332, 1.465], [7.783, 8.137, 5.755], [3.32, 3.883, 3.451], [1.461, 2.469, 0.632], [10.713, 6.438, 5.198], [0.175, 7.419, 8.308], [7.16, 10.144, 2.87], [8.593, 3.41, 5.369], [10.366, 4.128, 2.587]], "Lu": [[9.68, 7.454, 2.188], [6.123, 2.235, 8.163], [1.674, 10.282, 8.111], [10.427, 9.641, 4.844]], "O": [[6.876, 6.359, 5.226], [0.388, 6.217, 3.109], [7.703, 0.572, 8.731], [6.786, 8.485, 7.398], [7.682, 8.285, 2.087], [2.422, 8.185, 1.963], [4.866, 2.655, 3.091], [3.942, 7.832, 4.433], [4.504, 10.257, 5.752], [6.857, 3.878, 4.407], [4.538, 4.987, 4.597], [3.425, 1.996, 0.583], [4.834, 7.578, 0.975], [6.378, 8.958, 4.435], [10.145, 2.037, 8.386], [10.359, 2.445, 1.371], [0.515, 0.445, 3.764], [2.463, 0.786, 6.627], [9.911, 4.725, 4.533], [1.47, 3.574, 2.395], [8.877, 4.625, 7.077], [4.738, 2.024, 6.542], [5.982, 9.79, 1.134], [1.953, 5.163, 4.916], [6.203, 5.665, 2.656], [9.788, 7.567, 6.761], [0.122, 10.784, 6.615], [4.144, 3.199, 8.717], [9.297, 7.692, 4.332], [9.586, 5.395, 1.297], [1.821, 3.276, 6.905], [8.862, 2.746, 3.379], [1.05, 8.018, 4.823], [3.174, 5.59, 2.306], [10.785, 9.202, 1.418], [5.353, 6.906, 8.999], [2.751, 2.183, 4.452], [5.02, 4.974, 0.309], [2.9, 5.961, 10.168], [7.657, 2.102, 6.605], [0.024, 9.254, 9.387], [9.421, 7.723, 10.809], [10.625, 5.865, 9.496], [1.118, 3.454, 9.882], [7.112, 3.662, 1.167], [1.039, 0.552, 0.735], [4.374, 10.193, 3.273], [9.158, 10.496, 0.092], [8.756, 4.325, 9.597], [10.112, 2.162, 5.753], [9.086, 10.301, 3.191], [0.646, 5.544, 7.067], [3.519, 10.284, 10.732], [5.453, 1.009, 9.977], [7.442, 0.893, 1.502], [8.593, 10.027, 5.963], [3.34, 5.464, 7.272], [7.957, 6.563, 8.728], [6.973, 8.734, 10.019], [6.484, 0.868, 4.04], [2.891, 1.04, 9.004], [7.291, 6.259, 0.357], [6.41, 4.392, 8.292], [1.797, 8.242, 7.736]], "Si": [[3.843, 0.945, 10.331], [10.129, 9.186, 10.814], [4.742, 9.188, 4.596], [2.086, 4.879, 6.527], [7.901, 4.953, 8.338], [6.419, 5.092, 1.125], [6.076, 5.33, 4.276], [6.699, 7.687, 8.762]]}}, "run_times": ["melt and quench on the learned potential PET-MAD-S 1.6 (with VASP's single points, to correct its pressure), 6 runs (98 to 103 atoms): 5,618 to 10,537 s each on 4 vCPUs (AMD EPYC).", "r²SCAN+rVV10 relaxation in VASP, 6 runs (98 to 103 atoms): 883 to 6,948 s each on 16 vCPUs (AMD EPYC, Intel Xeon).", "r²SCAN response to a field in VASP, 4 runs (98 to 103 atoms): 1,069 to 4,634 s each on 16 vCPUs (AMD EPYC, Intel Xeon).", "r²SCAN+rVV10 force constants in VASP, 4 runs (98 to 103 atoms): 605 to 998 s each on 16 vCPUs (AMD EPYC, Intel Xeon).", "r²SCAN+rVV10 elastic constants in VASP, 6 runs (98 to 103 atoms): 1,224 to 2,255 s each on 16 vCPUs (AMD EPYC, Intel Xeon).", "HSE06 levels in VASP, 4 runs (98 to 103 atoms): 225 to 374 s each on 16 vCPUs (AMD EPYC, Intel Xeon).", "r²SCAN optical spectrum in VASP, 4 runs (98 to 103 atoms): 676 to 1,318 s each on 16 vCPUs (AMD EPYC, Intel Xeon)."]}